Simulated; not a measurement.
{"formula": "Ca2LaMg5", "space_group": "I4/mmm", "property": "orbital make-up of the electronic states", "method": {"name": "r²SCAN, with Löwdin's projections of the states", "program": "our DFT code", "known_error": "In our tests on 61 crystals, our DFT code and VASP agreed within 0.05 eV on a centre and 1 point on a share nine times in ten, but another choice of orbitals often changes a share by 10 to 60% of itself, and typically moves a centre by 0.1 eV, or by 0.3 for an early metal's d and 0.7 for a metal's p."}, "notes": ["Our DFT code projects the states on free atoms' orbitals, made orthogonal by Löwdin's method, and our own script averages over energy, so counts and shares are approximate.", "A shell's centre is the mean energy of the middle 80% of its filled states, over all its element's atoms, and its marks are the means around their 10% and 90% points. Its count includes its share of the bonds, so a formally empty shell has one too.", "Energies are from the Fermi level, and states are counted down to −12 eV, or −17 for La 5d. A shell may have gaps between its marks, so its centre is a mean and needn't be a level. Weight in a distant band can pull a mark far out, and the centre too.", "Densities of states are of both spins, and are converged to about 5%, except beside narrow peaks and in dips. Those at the Fermi level are averaged over about 0.1 eV, so beside a steep edge they take in its tail.", "The empty d shell of Ca is projected on for the shares, and not for the counts.", "The d shells of Ca and La are wide enough to take in part of the neighbours' states, so their weight in the filled states and at the Fermi level can be too high.", "The f shell of La is empty in the free atom, so its count is mixed in from other states, and its weight in the filled states and at the Fermi level depends much on the projection."], "caution": "Some of these results are doubtful; see the notes after them.", "structure": {"cell": {"a": 5.486, "c": 15.358}, "sites": [["Ca", "4e", 0, 0, 0.2571], ["La", "2a", 0, 0, 0], ["Mg", "2b", 0, 0, 0.5], ["Mg", "8g", 0, 0.5, 0.1185]], "relaxed_in": "r²SCAN", "starting_structure": "a calculated one from the Alexandria database"}, "values": {"filled_shells": {"La 5d": {"electrons_per_atom": 3.6, "centre_eV": -1.13, "lower_mark_eV": -2.8, "upper_mark_eV": -0.2}, "La 4f": {"electrons_per_atom": 0.1, "centre_eV": -0.56, "lower_mark_eV": -1.7, "upper_mark_eV": -0.1}}, "states_at_the_fermi_level_per_eV_per_atom": 0.58, "mean_states_per_eV_per_atom_in_ranges_from_the_fermi_level": {"−1.5 to 0 eV": 0.64, "−0.3 to 0 eV": 0.75, "0 to 0.3 eV": 0.54, "0 to 1.5 eV": 0.59}, "shares_at_the_fermi_level_percent": {"Ca 3d": 31, "La 5d": 23, "La 4f": 2, "the rest": 43}, "states_at_the_fermi_level_per_eV_per_atom_of_its_element": {"Ca 3d": 0.73, "La 5d": 1.07, "La 4f": 0.097}}, "ground_state": {"method": "r²SCAN", "program": "our DFT code", "energy_above_hull_meV_per_atom": 51, "magnetic_order": "none"}, "notes_on_the_results": {"notes": ["Within 1.5 eV of the Fermi level the density of states, per eV and atom and averaged over about 0.1 eV, is highest (0.96) at −0.45 eV. It stays above half of that from −1.28 to +0.28 eV. Within 1.5 eV of the Fermi level it is lowest (0.39) at the lower end of that range.", "The rest of the states lies in shells that aren't named, such as most elements' outer s, or in no orbital, as between the atoms. At the Fermi level it is so large that the named shells are a poor description. Most metals' empty p shells aren't projected on, so their neighbours' counts and shares take in part of that weight."]}, "run_times": {"this_property": ["Our DFT code, r²SCAN single point with density of states, 2 runs (8 atoms, 7×7×7 k-mesh, 13×13×13 k-mesh for the density of states): 16 s each on 16 vCPUs (AMD EPYC).", "Of these, the runs added for the analysis of the shells (methods run: r²SCAN) used 4.3 vCPU-minutes.", "Of these, the runs added for the analysis of the Fermi level (methods run: r²SCAN) used 4.3 vCPU-minutes.", "A calculation may also rest on runs that weren't added for it."]}}